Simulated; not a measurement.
{"material": "amorphous SiO₂/largely crystalline HfO₂ with an oxide layer of Y, at 3.6×10¹⁴ cations/cm²", "family": "thinner and thicker dipole layers between amorphous silica and largely crystalline hafnia", "design": {"dopant": "Y", "codopant": null, "share": 50, "cations": 4}, "added_cations_1e14_per_cm2": {"Y": 3.63}, "method": "Learned potentials made this structure. NEP89 quenched the two films, and PET-MAD relaxed them, and then, with every mass set to 25 u, melted the middle of the stack at 5000 K, held it at 3200 K for 4.5 ps, cooled it to 1400 K in 9 ps and then to 100 K, and relaxed it. r²SCAN at 500 eV (PAW, Γ point, dipole correction) then relaxed it for up to 12 steps, towards 0.12 eV/Å. Atoms tagged 0 stayed where the potentials put them, and those tagged 2 moved as one body. The undoped stacks' and crystalline oxides' values were calculated beforehand in the DFT code, with the same PAW files. A threshold shift is the vacuum step of a blank, which is the same stack with a layer of HfO₂, less this stack's. The blank's layer has as many cations as this one. What HSE06 adds to the blank is taken from a blank with eight. No cell was tested for whether bonds still join the silica to the hafnia.", "check_against_measurements": "At this dose the method failed its check. With La, Al and Y, mean shifts from the blank were 0.165 V off, where predicting no shift gives 0.166, though the three came out in the measured order. From the stack with no layer, which wasn't the check's zero, they were 0.05 V off. The measured values were interpolated or scaled from other doses, and the other elements and quantities are unchecked at this one. Measured with Y alone, in other stacks: −0.14 V for 0.1 nm of its oxide, and −0.22 V for 0.7 nm (Zheng et al., IEEE Transactions on Electron Devices, 2022).", "limits": "There is no silicon channel, gate metal or fixed charge, and the layer was put at the interface by hand. The potentials have no explicit long-range electrostatics. PET-MAD's energies favour large dipoles more than r²SCAN's do, so it probably exaggerates differences between layers. The slab's free faces can set its gap. The melt's height is fixed by an assumed volume for each oxide, which the added thickness mostly repeats.", "note": "This is one small glass. Its step scatters from glass to glass by 0.6 to 1.2 V, depending on the layer, so only the mean of many is a prediction. A state's shares are as the DFT code divides it among the atoms, and another division would give other shares.", "zero_of_the_shifts": "The blank only adds HfO₂ to HfO₂, which should shift nothing, yet its vacuum step lies 0.21 ± 0.05 V from that of the stack with no layer, for an unknown cause. So the zero of these shifts is unsure by about that much, and those from the blank were mostly more negative than the measured ones. This layer's mean shift is negative from the blank and positive from the stack with no layer, so the calculation doesn't show which way it moves a threshold.", "threshold_shift_of_all_cells_V": {"mean": -0.165, "standard_error": 0.071, "cells": 128, "mean_from_the_stack_with_no_layer": 0.048}, "r2SCAN": {"vacuum_step_hafnia_less_silica_eV": -0.604, "slab_gap_eV": 4.116, "highest_filled_state_shares": {"O": 0.96, "Si": 0.0, "Hf": 0.03, "Y": 0.01}, "lowest_empty_state_shares": {"O": 0.43, "Si": 0.01, "Hf": 0.56, "Y": 0.0}, "threshold_shift_V": -0.355, "largest_force_left_eV_per_angstrom": 0.517, "dopants": {"Y": {"effective_coordination_number": 5.17, "oxygen_bond_angstrom": 2.271, "share_of_its_oxygens_on_Si": 0.53, "share_of_its_oxygens_on_Hf": 0.59}}, "Si_O_Si_bridges": 43, "oxygens_on_one_Si": 11, "O_O_bonds": 0}, "structure_from_the_learned_potentials": {"cell_angstrom": [10.5, 10.5, 28.0], "elements": "O O O Si O O Si Si O O O O O O Si O O Si Si O O O Si O O Si Si Si Si O O O Si Si O O O O O O O O O Si O Si O O O O O O Si Si Si O Si O Si O Si O O Si O Si Si O O O O O O O Hf O O O Hf O O O Hf O O O O Hf Hf Hf O Hf Hf Hf O Hf Hf O Hf O Hf Hf O O O Hf Hf O O O O O Hf O O O Hf O O O Hf Hf O Hf O Hf Hf O O O O O O O O O Hf O O O O O O O O O O O Y Y Y Y O O", "tags": "0010101110110011100001100000111101010111100011001100110001111111000011002121222112111212221121211121112122122111121222122221211111122211222212121111111111", "positions_angstrom": [[1.993, 1.491, 8.902], [4.124, 2.274, 7.505], [0.652, 6.715, 12.67], [9.264, 4.665, 5.981], [9.118, 8.66, 9.871], [5.684, 2.677, 5.474], [4.737, 9.756, 9.529], [3.379, 3.728, 11.315], [8.348, 0.178, 10.738], [8.797, 4.752, 7.535], [5.507, 7.82, 12.861], [0.861, 5.822, 9.855], [2.145, 7.383, 7.965], [10.11, 0.345, 8.657], [6.197, 4.89, 10.756], [6.192, 6.479, 10.69], [3.444, 3.598, 9.718], [0.971, 0.713, 7.894], [4.201, 2.12, 5.899], [4.209, 0.537, 5.537], [8.827, 8.846, 5.99], [4.717, 0.274, 12.822], [8.782, 10.127, 9.205], [0.707, 1.694, 6.612], [6.186, 9.282, 5.97], [2.077, 8.446, 6.732], [9.853, 7.606, 6.3], [4.667, 9.713, 6.358], [3.66, 0.722, 11.699], [2.94, 7.5, 11.941], [7.384, 4.249, 11.687], [6.526, 4.432, 9.231], [0.854, 7.152, 8.93], [8.912, 3.736, 11.304], [7.365, 2.613, 7.604], [3.224, 2.267, 11.991], [4.688, 10.034, 7.946], [3.527, 8.757, 9.749], [8.687, 6.209, 16.795], [1.077, 8.303, 10.116], [7.808, 8.153, 12.008], [10.065, 7.369, 7.926], [2.804, 2.816, 5.326], [7.881, 3.848, 8.522], [4.46, 0.684, 10.271], [5.897, 0.717, 13.834], [1.689, 9.894, 7.337], [1.978, 3.761, 7.603], [9.472, 2.578, 12.182], [4.88, 4.37, 11.628], [3.549, 8.567, 6.057], [7.71, 10.076, 7.993], [2.454, 8.63, 10.952], [0.897, 5.655, 11.488], [2.926, 2.761, 8.472], [8.186, 3.61, 5.307], [1.425, 3.113, 6.218], [5.996, 9.037, 10.304], [8.885, 9.199, 11.398], [9.862, 4.992, 11.753], [6.249, 7.901, 11.461], [5.214, 0.975, 15.238], [6.728, 2.068, 13.404], [0.19, 8.266, 17.846], [9.304, 6.249, 5.564], [7.235, 2.443, 5.982], [7.643, 9.903, 6.383], [7.726, 0.898, 5.691], [8.883, 3.417, 9.72], [2.141, 4.639, 11.811], [0.268, 4.088, 5.647], [0.856, 7.983, 5.749], [8.196, 4.804, 22.64], [9.361, 8.21, 18.825], [1.651, 3.051, 22.264], [0.116, 4.952, 15.17], [8.193, 1.305, 22.636], [0.18, 10.052, 20.879], [9.566, 8.302, 21.165], [3.566, 6.647, 16.997], [2.092, 8.645, 14.652], [0.178, 3.054, 20.877], [5.312, 8.149, 17.392], [3.668, 3.074, 16.977], [9.211, 5.047, 19.036], [2.903, 10.059, 20.681], [3.943, 8.234, 19.049], [1.652, 10.052, 22.266], [1.652, 6.551, 22.26], [6.903, 6.552, 22.268], [6.104, 3.446, 16.271], [2.615, 3.061, 18.636], [4.318, 8.304, 21.162], [2.975, 10.121, 18.611], [2.946, 8.304, 22.632], [7.741, 9.924, 18.492], [7.871, 6.549, 18.54], [6.094, 6.135, 17.648], [6.899, 3.052, 22.265], [0.719, 6.801, 17.419], [10.171, 4.912, 17.172], [9.663, 5.956, 13.892], [0.503, 1.303, 22.692], [5.195, 7.926, 15.436], [2.946, 4.802, 22.631], [9.566, 1.302, 21.165], [10.42, 1.099, 17.023], [5.755, 8.306, 22.693], [5.428, 3.051, 20.874], [7.226, 8.989, 16.743], [6.709, 1.026, 18.145], [7.671, 5.754, 14.023], [5.23, 1.626, 17.054], [2.905, 6.554, 20.676], [1.497, 8.649, 18.73], [5.43, 6.554, 20.878], [4.313, 1.302, 21.165], [0.505, 4.805, 22.69], [0.044, 9.351, 16.662], [8.154, 10.053, 20.681], [6.901, 10.052, 22.265], [9.564, 4.803, 21.165], [8.196, 8.302, 22.638], [4.731, 4.88, 16.811], [0.505, 8.3, 22.691], [2.476, 6.523, 18.596], [0.313, 9.212, 14.538], [6.683, 8.27, 19.056], [9.449, 7.797, 14.594], [1.699, 1.197, 17.962], [4.373, 10.052, 17.256], [8.153, 6.552, 20.682], [0.18, 6.552, 20.871], [5.754, 4.802, 22.689], [4.022, 1.406, 19.044], [9.965, 2.938, 16.959], [4.317, 4.802, 21.16], [5.752, 1.302, 22.691], [2.899, 3.048, 20.677], [2.945, 1.304, 22.64], [3.907, 4.793, 18.955], [8.15, 3.056, 20.681], [9.427, 0.589, 18.616], [5.432, 10.053, 20.872], [10.203, 0.661, 14.969], [7.115, 10.139, 13.849], [4.521, 5.195, 14.824], [1.439, 4.643, 18.347], [7.14, 8.036, 14.602], [6.267, 4.135, 14.091], [3.641, 7.26, 14.027], [8.784, 1.044, 13.343], [9.883, 9.657, 12.585], [2.428, 10.156, 11.647]]}, "structure_after_r2SCAN": {"cell_angstrom": [10.5, 10.5, 28.0], "elements": "O O O Si O O Si Si O O O O O O Si O O Si Si O O O Si O O Si Si Si Si O O O Si Si O O O O O O O O O Si O Si O O O O O O Si Si Si O Si O Si O Si O O Si O Si Si O O O O O O O Hf O O O Hf O O O Hf O O O O Hf Hf Hf O Hf Hf Hf O Hf Hf O Hf O Hf Hf O O O Hf Hf O O O O O Hf O O O Hf O O O Hf Hf O Hf O Hf Hf O O O O O O O O O Hf O O O O O O O O O O O Y Y Y Y O O", "tags": "0010101110110011100001100000111101010111100011001100110001111111000011002121222112111212221121211121112122122111121222122221211111122211222212121111111111", "positions_angstrom": [[1.993, 1.491, 8.902], [4.124, 2.274, 7.505], [0.768, 6.527, 13.153], [9.264, 4.665, 5.981], [8.99, 8.651, 9.893], [5.684, 2.677, 5.474], [4.704, 9.721, 9.518], [3.385, 3.693, 11.327], [8.244, 0.203, 10.723], [8.797, 4.752, 7.535], [5.093, 7.847, 12.703], [0.936, 5.927, 9.946], [2.145, 7.383, 7.965], [10.11, 0.345, 8.657], [6.229, 4.844, 10.784], [6.034, 6.426, 10.688], [3.453, 3.584, 9.725], [0.971, 0.713, 7.894], [4.201, 2.12, 5.899], [4.209, 0.537, 5.537], [8.827, 8.846, 5.99], [4.654, 0.295, 12.829], [8.768, 10.135, 9.211], [0.707, 1.694, 6.612], [6.186, 9.282, 5.97], [2.077, 8.446, 6.732], [9.853, 7.606, 6.3], [4.667, 9.713, 6.358], [3.6, 0.681, 11.701], [2.419, 7.275, 11.67], [7.514, 4.349, 11.654], [6.531, 4.402, 9.245], [0.854, 7.152, 8.93], [9.074, 3.917, 11.252], [7.365, 2.613, 7.604], [3.123, 2.216, 11.954], [4.688, 10.034, 7.946], [3.53, 8.667, 9.805], [7.908, 6.27, 16.677], [0.971, 8.472, 9.952], [7.569, 8.142, 12.021], [10.065, 7.369, 7.926], [2.804, 2.816, 5.326], [7.881, 3.848, 8.522], [4.376, 0.624, 10.266], [5.806, 0.722, 13.884], [1.689, 9.894, 7.337], [1.978, 3.761, 7.603], [9.593, 2.731, 12.143], [4.948, 4.212, 11.66], [3.549, 8.567, 6.057], [7.71, 10.076, 7.993], [2.3, 8.647, 10.831], [1.185, 5.949, 11.648], [2.926, 2.761, 8.472], [8.186, 3.61, 5.307], [1.425, 3.113, 6.218], [5.967, 8.998, 10.237], [8.652, 9.173, 11.399], [9.938, 5.238, 11.705], [6.033, 7.862, 11.43], [5.062, 0.93, 15.267], [6.587, 2.115, 13.47], [-0.586, 8.274, 17.769], [9.304, 6.249, 5.564], [7.235, 2.443, 5.982], [7.643, 9.903, 6.383], [7.726, 0.898, 5.691], [8.95, 3.486, 9.69], [2.242, 4.677, 11.865], [0.268, 4.088, 5.647], [0.856, 7.983, 5.749], [7.36, 4.811, 22.515], [8.585, 8.226, 18.74], [0.816, 3.058, 22.139], [-0.603, 4.806, 15.14], [7.358, 1.312, 22.51], [-0.656, 10.059, 20.753], [8.731, 8.308, 21.04], [2.796, 6.631, 16.78], [1.716, 8.785, 14.651], [-0.658, 3.06, 20.751], [4.6, 8.205, 17.253], [2.98, 3.063, 16.841], [8.376, 5.038, 18.914], [2.067, 10.066, 20.555], [3.163, 8.234, 18.877], [0.817, 10.059, 22.141], [0.817, 6.558, 22.134], [6.067, 6.558, 22.142], [5.46, 3.479, 16.287], [1.875, 3.076, 18.487], [3.483, 8.311, 21.037], [2.212, 10.132, 18.473], [2.111, 8.311, 22.507], [6.991, 9.97, 18.428], [7.077, 6.575, 18.435], [5.307, 6.16, 17.571], [6.063, 3.058, 22.139], [-0.07, 6.799, 17.346], [9.355, 4.884, 17.094], [9.337, 5.931, 13.743], [-0.332, 1.31, 22.567], [4.695, 7.87, 15.316], [2.111, 4.808, 22.505], [8.73, 1.309, 21.039], [9.68, 1.129, 16.899], [4.92, 8.313, 22.567], [4.593, 3.058, 20.749], [6.55, 9.034, 16.676], [5.914, 1.06, 18.203], [7.272, 5.797, 13.933], [4.561, 1.633, 16.982], [2.069, 6.56, 20.551], [0.734, 8.665, 18.624], [4.595, 6.561, 20.752], [3.478, 1.308, 21.039], [-0.33, 4.812, 22.565], [-0.714, 9.36, 16.579], [7.318, 10.059, 20.556], [6.066, 10.059, 22.139], [8.729, 4.809, 21.04], [7.361, 8.309, 22.513], [4.025, 4.877, 16.672], [-0.33, 8.306, 22.566], [1.733, 6.532, 18.422], [-0.107, 9.225, 14.541], [5.89, 8.3, 18.936], [9.092, 7.743, 14.486], [0.935, 1.236, 17.828], [3.628, 10.092, 17.099], [7.317, 6.559, 20.557], [-0.655, 6.558, 20.745], [4.918, 4.809, 22.564], [3.233, 1.404, 18.926], [9.042, 2.917, 16.826], [3.482, 4.809, 21.035], [4.917, 1.308, 22.566], [2.064, 3.055, 20.552], [2.109, 1.311, 22.515], [3.11, 4.819, 18.814], [7.315, 3.063, 20.555], [8.675, 0.6, 18.499], [4.597, 10.06, 20.746], [9.839, 0.702, 14.858], [7.011, 10.141, 13.866], [4.066, 5.2, 14.691], [0.647, 4.608, 18.18], [6.763, 7.975, 14.639], [5.93, 4.163, 14.172], [3.119, 7.239, 14.005], [8.631, 1.163, 13.105], [9.694, 9.618, 12.544], [2.397, 10.052, 11.674]]}, "run_times": ["melt and quench of 2 cells with the learned potential PET-MAD, 64 runs (154 atoms): 2,004 to 4,438 s each on 4 vCPUs (AMD EPYC, Intel Xeon).", "r²SCAN relaxation, 128 runs (154 atoms): 98 to 738 s each on 16 vCPUs (AMD EPYC, Intel Xeon).", "HSE06 single point, 4 runs (154 atoms): 364 to 607 s each on 16 vCPUs (AMD EPYC)."]}